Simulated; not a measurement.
{"formula": "WRuRhPt", "space_group": "Pmmm", "property": "Bader charges", "method": {"name": "r²SCAN, with Bader's analysis of the density", "program": "our DFT code", "known_error": "In our tests on over 100 crystals, our DFT code's and VASP's mean charges of an element differed by 0.01 e in the median, and by about 0.3 e at most, in perchlorates, where our DFT code's match a calculation with all the electrons."}, "notes": ["A Bader charge is not an oxidation state: in a salt it's usually smaller, and in an alloy it also counts how the atoms share the space.", "Our own script averages the atoms' charges, and gives any maximum of the density on a bond between two like atoms of a non-metal or metalloid to those atoms.", "Electrons between the atoms, as in an electride, count as an atom's unless the density has a maximum there.", "The values leave out spin–orbit coupling."], "values": {"mean_charges_e": {"W": 1.14, "Ru": -0.09, "Rh": -0.28, "Pt": -0.76}, "mean_basin_volumes_Å3": {"W": 13.0, "Ru": 14.1, "Rh": 14.1, "Pt": 16.4}}, "structure": {"cell": {"a": 3.777, "b": 3.848, "c": 3.964}, "sites": [["W", "1a", 0, 0, 0], ["Ru", "1f", 0.5, 0.5, 0], ["Rh", "1d", 0.5, 0, 0.5], ["Pt", "1g", 0, 0.5, 0.5]], "relaxed_in": "r²SCAN", "starting_structure": "a calculated one from the Alexandria database"}, "ground_state": {"method": "r²SCAN", "program": "our DFT code", "energy_above_hull_meV_per_atom": 78, "magnetic_order": "none"}, "run_times": {"this_property": ["Our DFT code, r²SCAN single point with Bader charges (4 atoms, 3,718 k-points): 34 s on 4 vCPUs (AMD EPYC)."]}}